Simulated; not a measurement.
{"formula": "KYBeTe3", "space_group": "Cmcm", "property": "orbital make-up of the electronic states", "method": {"name": "r²SCAN+rVV10, with Löwdin's projections of the states", "program": "our DFT code", "known_error": "In our tests on 61 crystals, our DFT code and VASP agreed within 0.05 eV on a centre and 1 point on a share nine times in ten, but another choice of orbitals often changes a share by 10 to 60% of itself, and typically moves a centre by 0.1 eV, or by 0.3 for an early metal's d and 0.7 for a metal's p."}, "notes": ["Our DFT code projects the states on free atoms' orbitals, made orthogonal by Löwdin's method, and our own script averages over energy, so counts and shares are approximate.", "A shell's centre is the mean energy of the middle 80% of its filled states, over all its element's atoms, and its marks are the means around their 10% and 90% points. Its count includes its share of the bonds, so a formally empty shell has one too.", "Energies are from the valence-band top, and states are counted down to −17 eV. A shell may have gaps between its marks, so its centre is a mean and needn't be a level. Weight in a distant band can pull a mark far out, and the centre too.", "The shares of the highest filled and the lowest empty state are means over any states that are degenerate with them. Those within 0.3 eV can differ, since a flatter band nearby can outweigh that state.", "The rest of the states lies in shells that aren't named, such as most elements' outer s, or in no orbital, as between the atoms. Most metals' empty p shells aren't projected on, so their neighbours' counts and shares take in part of that weight.", "The d shell of Y is wide enough to take in part of the neighbours' states, so its weight in the filled states can be too high.", "These states are calculated without spin–orbit coupling, which would split Te 5p.", "The remaining notes are on the crystal's structure and ground state.", "The gap in r²SCAN+rVV10 is typically 20 to 30% too narrow, by our tests.", "With spin–orbit coupling a gap in r²SCAN+rVV10 is usually too narrow, so it needn't be nearer the real one than the gap without."], "values": {"filled_shells": {"K 3p": {"electrons_per_atom": 6.0, "centre_eV": -14.02, "lower_mark_eV": -14.1, "upper_mark_eV": -14.0}, "Y 4d": {"electrons_per_atom": 1.8, "centre_eV": null, "lower_mark_eV": null, "upper_mark_eV": -1.2}, "Te 5s": {"electrons_per_atom": 1.7, "centre_eV": -10.55, "lower_mark_eV": -11.2, "upper_mark_eV": -8.2}, "Te 5p": {"electrons_per_atom": 4.6, "centre_eV": -2.05, "lower_mark_eV": -3.7, "upper_mark_eV": -0.8}}, "shares_within_0.3_eV_of_the_valence_band_top_percent": {"Te 5p": 95, "Y 4d": 2, "the rest": 2}, "shares_within_0.3_eV_of_the_conduction_band_bottom_percent": {"Y 4d": 69, "Te 5p": 10, "Te 5s": 1, "the rest": 20}, "shares_of_the_highest_filled_state_percent": {"Te 5p": 99, "the rest": 1}, "shares_of_the_lowest_empty_state_percent": {"Y 4d": 70, "Te 5p": 7, "the rest": 22}}, "structure": {"cell": {"a": 4.264, "b": 15.336, "c": 11.543}, "sites": [["K", "4c", 0, 0.2556, 0.25], ["Y", "4a", 0, 0, 0], ["Be", "4c", 0, 0.5392, 0.25], ["Te", "4c", 0, 0.9381, 0.25], ["Te", "8f", 0, 0.3695, 0.5741]], "relaxed_in": "r²SCAN+rVV10", "starting_structure": "a calculated one from the Open Quantum Materials Database"}, "ground_state": {"method": "r²SCAN+rVV10", "program": "our DFT code", "energy_above_hull_meV_per_atom": 55, "magnetic_order": "none"}, "notes_on_the_results": {"notes": ["Part of Y 4d lies far down, among the s bands, which pull its lower mark down to −9.1 eV, and can pull its centre too, which comes out at −2.79 eV, so neither is given as a value.", "The highest energy at which K 3p holds most of the states is −13.94 eV, and the next band begins 2.30 eV above that."]}, "run_times": {"this_property": ["Our DFT code, r²SCAN+rVV10 single point with density of states (12 atoms, 108 k-points, 980-point k-mesh for the density of states): 80 s on 16 vCPUs (Intel Xeon)."]}}